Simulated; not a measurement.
{"formula": "Fe2CrTi3(PO4)6", "space_group": "P1", "property": "orbital make-up of the electronic states", "method": {"name": "r²SCAN+U (U = 2.5 eV on Fe, 1 eV on Cr and 1.4 eV on Ti), with Löwdin's projections of the states", "program": "our DFT code", "known_error": "In our tests on eleven compounds of Cr to Ni, VASP's U, which acts on other orbitals than our DFT code's, gave the d states 1 to 9 points more of the valence edge, in one made the lowest empty state another band's, and moved the d states' centre up by up to 0.4 eV and the anion's p down by up to 0.6 in the five where those were compared, while another choice of orbitals often changes a share by 10 to 60% of itself."}, "notes": ["Our DFT code projects the states on free atoms' orbitals, made orthogonal by Löwdin's method, and our own script averages over energy, so counts and shares are approximate.", "A shell's centre is the mean energy of the middle 80% of its filled states, over all its element's atoms, and its marks are the means around their 10% and 90% points. Its count includes its share of the bonds, so a formally empty shell has one too.", "What a shell has below the lowest energy that is counted, as in the 2s bands of N, O and F, is left out, so its count can be short.", "Energies are from the valence-band top, and states are counted down to −12 eV. A shell may have gaps between its marks, so its centre is a mean and needn't be a level. Weight in a distant band can pull a mark far out, and the centre too.", "The U lowers the filled states of the shell that it acts on and raises the empty ones, so these figures depend on its size.", "The shares of the highest filled and the lowest empty state are means over any states that are degenerate with them. Those within 0.3 eV can differ, since a flatter band nearby can outweigh that state.", "The rest of the states lies in shells that aren't named, such as most elements' outer s, or in no orbital, as between the atoms. Most metals' empty p shells aren't projected on, so their neighbours' counts and shares take in part of that weight.", "The remaining notes are on the crystal's structure and ground state.", "In our tests on oxides, the gap in r²SCAN with a U missed measured ones by 0.5 eV on average, and was about as often too wide as too narrow.", "r²SCAN+U can choose the wrong magnetic order, or give one to a crystal that really has none.", "With a U, an order of the d orbitals can distort a crystal far more than it really does."], "caution": "The crystal's structure or ground state is in some doubt; see the notes after the results.", "structure": {"cell": {"a": 8.428, "b": 8.503, "c": 8.503, "alpha": 60.65, "beta": 60.88, "gamma": 60.9}, "sites": [["Fe", "1a", 0, 0, 0], ["Fe", "1a", 0.4968, 0.4983, 0.4992], ["Cr", "1a", 0.639, 0.6397, 0.64], ["Ti", "1a", 0.1444, 0.1458, 0.1462], ["Ti", "1a", 0.3585, 0.3583, 0.3572], ["Ti", "1a", 0.8554, 0.8542, 0.8538], ["P", "1a", 0.0376, 0.4564, 0.7521], ["P", "1a", 0.2523, 0.9543, 0.5466], ["P", "1a", 0.4543, 0.7526, 0.0346], ["P", "1a", 0.5479, 0.2516, 0.9554], ["P", "1a", 0.7521, 0.0359, 0.4549], ["P", "1a", 0.9526, 0.5455, 0.2528], ["O", "1a", 0.0049, 0.3827, 0.1853], ["O", "1a", 0.0605, 0.2615, 0.9148], ["O", "1a", 0.0888, 0.9327, 0.7415], ["O", "1a", 0.1083, 0.5122, 0.316], ["O", "1a", 0.1838, 0.0055, 0.3839], ["O", "1a", 0.2344, 0.4503, 0.593], ["O", "1a", 0.2564, 0.9138, 0.0589], ["O", "1a", 0.3135, 0.1108, 0.5128], ["O", "1a", 0.3854, 0.1817, 0.0067], ["O", "1a", 0.4106, 0.7594, 0.5555], ["O", "1a", 0.4498, 0.5923, 0.2282], ["O", "1a", 0.4885, 0.6949, 0.8766], ["O", "1a", 0.5137, 0.3123, 0.1116], ["O", "1a", 0.5535, 0.4116, 0.7617], ["O", "1a", 0.5932, 0.2305, 0.4472], ["O", "1a", 0.6129, 0.8266, 0.9857], ["O", "1a", 0.6943, 0.8776, 0.4881], ["O", "1a", 0.7444, 0.0887, 0.935], ["O", "1a", 0.7559, 0.5526, 0.4115], ["O", "1a", 0.8243, 0.9867, 0.6143], ["O", "1a", 0.8804, 0.4901, 0.6915], ["O", "1a", 0.9142, 0.0617, 0.2588], ["O", "1a", 0.9334, 0.7391, 0.0884], ["O", "1a", 0.9881, 0.6153, 0.8235]], "relaxed_in": "r²SCAN+U (U = 2.5 eV on Fe, 1 eV on Cr and 1.4 eV on Ti)", "starting_structure": "a calculated one from the Materials Project"}, "values": {"filled_shells": {"Fe 3d": {"electrons_per_atom": 6.1, "centre_eV": -4.8, "lower_mark_eV": -7.4, "upper_mark_eV": -1.8}, "Cr 3d": {"electrons_per_atom": 4.0, "centre_eV": -4.11, "lower_mark_eV": -8.1, "upper_mark_eV": -2.0}, "Ti 3d": {"electrons_per_atom": 1.9, "centre_eV": -5.76, "lower_mark_eV": -9.5, "upper_mark_eV": -0.7}, "P 3p": {"electrons_per_atom": 1.0, "centre_eV": -7.8, "lower_mark_eV": -9.0, "upper_mark_eV": -4.9}, "O 2p": {"electrons_per_atom": 5.0, "centre_eV": -5.57, "lower_mark_eV": -9.2, "upper_mark_eV": -3.1}}, "shares_within_0.3_eV_of_the_valence_band_top_percent": {"Ti 3d": 81, "O 2p": 9, "Fe 3d": 5, "P 3p": 1, "the rest": 4}, "shares_within_0.3_eV_of_the_conduction_band_bottom_percent": {"Ti 3d": 81, "O 2p": 12, "P 3p": 2, "Fe 3d": 1, "Cr 3d": 1, "the rest": 4}, "shares_of_the_highest_filled_state_percent": {"Ti 3d": 81, "O 2p": 10, "Fe 3d": 5, "P 3p": 1, "the rest": 4}, "shares_of_the_lowest_empty_state_percent": {"Ti 3d": 80, "O 2p": 12, "Fe 3d": 3, "the rest": 5}, "other_spins_edge_below_the_valence_band_top_eV": 2.55, "other_spins_edge_above_the_conduction_band_bottom_eV": 0.17, "top_and_bottom_have_opposite_spins": false}, "ground_state": {"method": "r²SCAN+U", "program": "our DFT code", "energy_above_hull_meV_per_atom": 4, "magnetic_order": "ferrimagnetic", "kind_of_order_is_decided_in_this_method": false}, "notes_on_the_results": {"notes": ["The remaining notes are on the crystal's structure and ground state.", "The crystal's structure is within 0.1 Å of space group R3.", "The crystal's relaxation began in space group R3 with 36 atoms in the primitive cell, and didn't keep that symmetry.", "The magnetic order is undecided, since the lowest states are too close to rank with confidence.", "The electrons with a U may settle in several states, and this is the lowest that a search found in this cell."]}, "run_times": {"this_property": ["Our DFT code, r²SCAN+U single point with density of states (36 atoms, 80 k-points, 8×8×8 k-mesh for the density of states, spin-polarised): 15 min on 16 vCPUs (AMD EPYC)."]}}